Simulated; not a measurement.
{"formula": "Ca2Mg(PO4)2·2H2O", "space_group": "P-1", "property": "effective masses", "method": {"name": "r²SCAN without spin–orbit coupling or phonons, as the bare bands' conductivity masses, averaged over each edge's carriers at 300 K", "program": "The DFT code and BoltzTraP2 26.3.1", "known_error": "We have no test on bands as narrow as its holes', whose masses depend strongly on the functional, and whose real carriers often hop as small polarons, while in our tests the electrons' masses of 12 semiconductors were 8% off HSE06's."}, "notes": ["A carrier's mass is the harmonic mean over directions.", "The distance to the next band is the least at one k-point, among the states within 0.1 eV of the edge.", "Coordinates of k are in the reciprocal axes of the conventional cell.", "The remaining notes are on the crystal's structure and ground state.", "The gap in r²SCAN is typically 20 to 30% too narrow, by our tests."], "structure": {"cell": {"a": 5.438, "b": 5.718, "c": 6.779, "alpha": 107.44, "beta": 97.22, "gamma": 108.65}, "sites": [["Ca", "2i", 0.3479, 0.6987, 0.2391], ["Mg", "1a", 0, 0, 0], ["H", "2i", 0.0803, 0.1698, 0.6831], ["H", "2i", 0.1457, 0.1231, 0.3974], ["P", "2i", 0.3359, 0.6658, 0.7559], ["O", "2i", 0.0686, 0.9497, 0.2779], ["O", "2i", 0.1063, 0.666, 0.8719], ["O", "2i", 0.2799, 0.3769, 0.6144], ["O", "2i", 0.3655, 0.8425, 0.6244], ["O", "2i", 0.4038, 0.2543, 0.0713]], "relaxed_in": "r²SCAN", "starting_structure": "a measured one from the Crystallography Open Database"}, "values": {"electron_mass_mₑ": 0.5, "electron_masses_by_direction_mₑ": {"at 10° from [110]": 0.47, "at 10° from the normal to the ab plane": 0.48, "at 5° from [1−10]": 0.55}, "electron_density_of_states_mass_mₑ": 0.49, "effective_density_of_conduction_states_at_300_K_per_cm3": 8.7e+18, "conduction_bottom_at": "Γ", "distance_to_the_next_conduction_band_eV": 0.98, "hole_mass_mₑ": 3.8, "hole_masses_by_direction_mₑ": {"at 17° from [10−1]": 2.5, "at 15° from b": 3.8, "at 5° from [111]": 7.4}, "hole_density_of_states_mass_mₑ": 3.7, "effective_density_of_valence_states_at_300_K_per_cm3": 1.8e+20, "valence_top_at": "zone-boundary point k = (0, 0.5, −0.5)", "distance_to_the_next_valence_band_eV": 0.16}, "ground_state": {"method": "r²SCAN", "program": "dft", "energy_above_hull_meV_per_atom": 0, "magnetic_order": "none"}, "run_times": {"this_property": ["r²SCAN single point with band energies, 5 runs (19 atoms, 60 k-points): from 9 s (bands at 148 k-points) to 13 s (bands at 263 k-points) on 16 vCPUs (AMD EPYC), summing to 54 s.", "BoltzTraP2, band interpolation and Boltzmann transport (19 atoms, 6 bands, 671 irreducible k-points): 12 s on 4 vCPUs (Intel Xeon).", "Together these used 15 vCPU-minutes."]}}